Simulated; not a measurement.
{"formula": "AgScSnSeS2", "space_group": "Cmcm", "property": "spin–orbit splittings at the band edges", "method": {"name": "r²SCAN with spin–orbit coupling", "program": "dft", "known_error": "In our tests on 11 semiconductors with no atom heavier than tellurium, r²SCAN's split-off energies were typically 5% under the measured ones (in Carrier and Wei, arXiv:cond-mat/0403409), while its gaps are usually too narrow, and its spin splittings have had only one test against measurement (Sakano et al., arXiv:1205.3005)."}, "notes": ["The bands, and so the gap, were made self-consistent with spin–orbit coupling, with no atom moved.", "The crystal has an inversion, which with time reversal keeps every level twofold, so no band's spins are split.", "Coordinates of k are in the reciprocal axes of the conventional cell.", "The remaining notes are on the crystal's structure and ground state.", "r²SCAN puts Cu's and Ag's filled d levels too high, so such a compound's gap is typically 0.6 to 1.1 eV too narrow, and can close."], "values": {"r²SCAN_gap_without_the_coupling_eV": 0.94, "r²SCAN_gap_with_the_coupling_eV": 0.92, "valence_top_at": "Γ", "conduction_bottom_at": "near k = (0.5, 0.5, 0.46)", "valence_spin_splitting_meV": 0, "valence_spin_splitting_coefficient_α_eV_Å": 0, "conduction_spin_splitting_meV": 0, "conduction_spin_splitting_coefficient_α_eV_Å": 0}, "structure": {"cell": {"a": 3.821, "b": 14.02, "c": 10.424}, "sites": [["Ag", "4c", 0, 0.3455, 0.25], ["Sc", "4a", 0, 0, 0], ["Sn", "4c", 0, 0.6809, 0.25], ["Se", "4c", 0, 0.0429, 0.25], ["S", "8f", 0, 0.375, 0.0193]], "relaxed_in": "r²SCAN", "starting_structure": "a calculated one from the Open Quantum Materials Database"}, "ground_state": {"method": "r²SCAN", "program": "dft", "energy_above_hull_meV_per_atom": 88, "magnetic_order": "none"}, "notes_on_the_results": {"notes": ["Without the coupling, neither edge is a threefold level that lies clear of the other bands, so no split-off energy is given."]}, "run_times": {"this_property": ["r²SCAN+SOC single point with band energies (12 atoms, 81 k-points, with a search for the band edges over many further k-points): 18 s on 16 vCPUs (AMD EPYC)."]}}